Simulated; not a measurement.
{"formula": "SrCoTeO5", "space_group": "C2/c", "property": "magnetic ground state among collinear orders", "method": {"name": "r²SCAN+U (U = 2.3 eV on Co)", "program": "dft", "known_error": "On oxides and halides with a U in our tests, it told rightly whether a magnet has a net moment or is an antiferromagnet in 158 of 184, missed measured ordered moments by 0.3 μB on average, and gave an order to 10 of 11 that really have none. Its competing phases and elements may have used any of our builds. Put on one zero, their energies agreed within 0.13 meV per atom in nine of ten, but about one magnetic run in fifty ended in another state."}, "notes": ["The moments are spins alone, and a site's is that within a sphere whose radius is about 0.4 of its atom's shortest bond.", "A label such as O2 counts that element's sites, in the structure's order.", "The values with spin–orbit coupling rest on a further run, with no atom moved and the spins started along c. All the others leave it out.", "In our tests on oxides, the gap in r²SCAN with a U missed measured ones by 0.5 eV on average, and was about as often too wide as too narrow."], "caution": "Some of these results are doubtful; see the notes after them.", "values": {"magnetic_order": "antiferromagnetic", "kind_of_order_is_decided_in_this_method": true, "net_moment_μB_per_formula_unit": 0.0, "site_moments_μB": {"Co": [2.49, -2.49], "O2": [0.03, -0.03], "O3": [0.03, -0.03]}, "with_spin_orbit": {"sizes_of_spin_moments_μB": {"Co": 2.48}}, "without_it_on_the_same_k_points": {"sizes_of_spin_moments_μB": {"Co": 2.49}}, "list_of_orders": [{"order": "the ground state's order (spins opposed in all of the Co–Co pairs at 4.09 Å and none at 5.15 Å)", "energy_meV_per_magnetic_atom": -7.3}, {"order": "spins opposed in half of the Co–Co pairs at 4.09 Å and half at 5.15 Å", "energy_meV_per_magnetic_atom": -6.0}, {"order": "spins opposed in none of the Co–Co pairs at 4.09 Å and all at 5.15 Å", "energy_meV_per_magnetic_atom": -5.1}, {"order": "spins opposed in all of the Co–Co pairs at 4.09 Å and half at 5.15 Å", "energy_meV_per_magnetic_atom": -4.5}, {"order": "parallel spins", "energy_meV_per_magnetic_atom": 0}]}, "structure": {"cell": {"a": 6.758, "b": 9.449, "c": 7.413, "beta": 112.81}, "sites": [["Sr", "4e", 0, 0.3336, 0.25], ["Co", "4e", 0, 0.6893, 0.25], ["Te", "4a", 0, 0, 0], ["O", "4e", 0, 0.0661, 0.25], ["O", "8f", 0.0944, 0.1889, 0.5863], ["O", "8f", 0.2056, 0.4471, 0.9244]], "relaxed_in": "r²SCAN+U (U = 2.3 eV on Co)", "starting_structure": "a calculated one from the Alexandria database"}, "ground_state": {"method": "r²SCAN+U", "program": "dft", "energy_above_hull_meV_per_atom": 2}, "notes_on_the_results": {"notes": ["By their coarse meshes of k-points, the list's energies can be several meV off.", "In a separate calculation of its elastic constants at 0 K, a strain lowered the structure's energy, so it came out mechanically unstable. These values are for it undistorted.", "Spins are opposed in all of the Co–Co pairs at 4.09 Å and in none at 5.15 Å. The spins form alternating (100) layers, 3.1 Å apart.", "This is the lowest state found from 11 collinear starts. The list's distances and energies, per Co, are from rougher runs with fewer k-points, on the structure relaxed from parallel spins. With the full k-points, and relaxed only where that promised a gain, this state lies 7.3 meV per Co below parallel spins. Relaxing this order promised next to no gain, so its structure is the one to which the parallel start relaxed. The list leaves out further states, from −4.1 up.", "The electrons with a U may settle in several states, and this is the lowest that a search found in this cell."]}}